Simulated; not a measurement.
{"step": "SiH3CH3* → CH3* + SiH3*", "covered_by": "CH3O*, 12 in the cell, or 7.8 a nm²", "face": "NbSi₂(10-12)", "about": "Part of a network of reactions for the thermal atomic layer deposition of NbSi2 on itself. The slab was cut from the crystal at rev-vdW-DF2's lattice (a = 4.810, c = 6.607 Å), and is 7.6 Å thick, with its lowest 52% of atoms held and Si outermost. In rev-vdW-DF2 it had the lowest surface energy, by only 1 to 3%, of 24 endings of 6 low-index faces that aren't polar, each in its smallest cell, at chemical potentials midway between those of the film's equilibria with its two neighbouring solids. In rev-vdW-DF2's tests of this slab with Cl, CO and an adatom, a finer k-mesh than the energies' moved an energy of adsorption by up to 0.006 eV (0.5%), a wider cell (where the site was the same) by 0.01 eV (1.0%), and more held layers by 0.03 eV (2.5%), where the percentages are of those energies' mean size.", "method": "Plane-wave PAW DFT in our DFT code. rev-vdW-DF2 made the structures and vibrations, from starts that learned potentials proposed, and r²SCAN+rVV10, optB88-vdW and RPBE are single points on those structures. optB88-vdW is close kin to rev-vdW-DF2, so their agreement shows little. RPBE has no dispersion, so it binds large fragments too weakly, to the slab and to each other. A star marks what is adsorbed. Energies are electronic, with no zero-point energy unless they say so. PET-MAD ran with D3 dispersion. The slab is Nb27Si60, with its lowest 45 atoms held, in a cell of 1.53 nm² by 25 Å, with a dipole correction. Its k-mesh is 2×2 shifted for structures and 3×3 shifted for energies, which are extrapolated from a Gaussian smearing of 0.2 eV. Each energy had a search for lower electronic states. rev-vdW-DF2's also tested for a magnet, and the other methods have spin only where it found one. In a bond or a structure the slab's atoms are marked (s) and the layer's (l), and z is from the slab's highest atom under the layer alone. Atoms count as bonded within 1.22 times the sum of their covalent radii plus 0.1 Å, and hollows of different stacking aren't told apart. Wavenumbers are with the slab held still, so by the reduced mass the stretch of a bond to one of its atoms is too low, by up to about half where that atom is much the lighter. The layer is held still too, so the stretch of a heavy atom's bond to one of its light atoms can be several times too low. The layer's copies are spectators, and whatever the equation names is added to them. Every structure has that same count, which stay whole on the slab but are arranged anew, and its energy is taken against the layer alone, as its own search arranged it, which needn't be the lowest way. What is added can squeeze the spectators into the rest of a small cell, which can cost more than on a wide face at this coverage. Only a metal atom that is added, bare or in a complex, may bond to spectators, and not if one of its ligands is their like. Any other bond to one counts as another species, and so as another step. Whether such a layer would form, or last at a process's temperature, isn't tested here. Each reactant and product is at its lowest found, in a cell of its own with the whole layer. But SiH3CH3* was sought by landing the free molecule, so a lower form may lie behind a barrier. A path may pass through such a form, and the values still count from the given one.", "the_layer_alone_in_rev-vdW-DF2": {"copies_by_their_bonds": {"O to 1 Nb and 1 Si": 9, "O to 1 Si": 3}, "it_rebuilds_the_face": "It moves atoms of the slab by up to about 1.1 Å."}, "search": "The learned potential PET-MAD began 18 scans and 40 guesses with the bonds half made, tried tops in 112 further arrangements of the spectators, and refined the lowest. A further search put DFT's top on the clean face among the spectators. DFT tried only the lowest few paths, and a lower one may exist. Moves between sites, of the spectators too, are taken to be faster than the step.", "known_errors": ["Against 15 barriers of small molecules on Ru, Rh, Ir and NiAl, derived from measurements (three are those of functionals that match molecular beams, one of them RPBE), the mean absolute error was 0.41 eV (46% of the mean size) in rev-vdW-DF2, 0.50 (55%) in r²SCAN+rVV10, 0.35 (39%) in optB88-vdW and 0.16 (18%) in RPBE. On average rev-vdW-DF2 put the 7 from the gas 0.56 eV (77%) too low, the 5 splittings on the surface 0.29 eV (31%) too low and the 3 recombinations 0.28 eV (22%) too high. In rev-vdW-DF2, 29 differences between them of over 0.2 eV (0.87 on average) were 58% off, and 86% had the right sign. So rev-vdW-DF2 missed our pass mark (0.2 eV and 25%, with differences under 50% off and 85% right in sign). RPBE met it. Trends between faces are barely tested. No measured case had a halogen, a precursor or a large ligand, or was on Mo or a silicide.", "That check is of clean faces. Among spectators only two values were checked, water's binding among O on Ru and CO's barrier to burning among O on Rh (with 0.44 of a layer, against the measured 0.5), and the mean absolute error was 0.18 eV (20% of the mean size) in rev-vdW-DF2, 0.33 (37%) in r²SCAN+rVV10, 0.18 (21%) in optB88-vdW and 0.27 (30%) in RPBE. These are too few for a pass.", "A lower arrangement may exist. A fragment that is no step's reactant has seldom had such a start.", "Of 161 random states and tops on covered faces, a search twice as long from another seed found one lower by over 0.1 eV for 29 (18%), by 1.12 eV at most, and only a higher one for 25. It found one for 1 of the 2 that had none.", "In 14 random cases with no spin in the narrower cells, VASP's r²SCAN+rVV10 gave the saddles' heights over their two ends within 0.008 eV of this program's on average (1.0% of their mean size), and 0.04 eV at worst."], "outcome": "On the lowest proposed path DFT couldn't converge this step's saddle, so the barrier is only an estimate, which may be too high or too low. The top is no stationary point: DFT relaxed it with its reacting coordinates held where PET-MAD's path was highest, and with springs on any other bond within the adsorbate that was about to part. ", "top_above_the_reactants_eV": {"clean": {"rev-vdW-DF2": 1.22, "r²SCAN+rVV10": 1.28, "optB88-vdW": 1.29, "RPBE": 1.31}}, "top_above_the_free_molecule_eV": {"clean": {"rev-vdW-DF2": 0.37, "r²SCAN+rVV10": 0.37, "optB88-vdW": 0.59, "RPBE": 1.21}}, "top_above_the_products_eV": {"clean": {"rev-vdW-DF2": 1.62, "r²SCAN+rVV10": 1.78, "optB88-vdW": 1.75, "RPBE": 1.6}}, "reaction_energy_eV": {"covered": {"rev-vdW-DF2": 0.83, "r²SCAN+rVV10": 0.74, "optB88-vdW": 0.98, "RPBE": 1.9, "range": "1.16 eV, 104% of their mean size (0.24 eV without RPBE)", "signs": "agree"}, "clean": {"rev-vdW-DF2": -0.4, "r²SCAN+rVV10": -0.5, "optB88-vdW": -0.46, "RPBE": -0.29}}, "in_rev-vdW-DF2": {"apart": {"SiH3CH3*": "it lies clear of the slab", "CH3*": "C to 1 Si", "SiH3*": "Si to 2 Nb and 2 Si; H to 1 Nb"}, "at_the_top": {"bonds_to_the_slab_Å": {"C1–Nb(s)": [2.54], "Si5–Nb(s)": [2.51, 2.92], "Si5–Si(s)": [2.66], "H8–Nb(s)": [1.93]}, "own_bonds_Å": {"C1–H2": 1.1, "C1–H3": 1.11, "C1–H4": 1.09, "C1–Si5": 2.4, "Si5–H6": 1.5, "Si5–H7": 1.5, "Si5–H8": 1.63}, "bader_charge_e": -0.69, "bader_charges_e": {"C1": -0.47, "H2": 0.01, "H3": 0.03, "H4": -0.01, "Si5": 1.65, "H6": -0.64, "H7": -0.65, "H8": -0.61}, "work_function_eV": {"the_layer_alone": 2.75, "with_it": 2.94}, "wavenumbers_cm-1": "140i 173 219 232 275 315 337 527 550 638 687 780 796 977 1186 1330 1377 1410 1564 2077 2140 2873 2911 3073", "to_the_nearest_spectators_Å": ["H7–H(l) 1.84", "H4–H(l) 1.84", "H8–H(l) 2.13"]}}, "notes": ["SiH3CH3* is bound differently on the clean face (Si to 2 Nb and 1 Si; H to 1 Nb (×2)), so the two faces' values are of unlike states.", "In RPBE the reactant lies above the free molecule at this structure, so barriers and rates from that state mean little there."], "doubts": ["Some of these results are doubtful; see the notes after them."], "notes_on_the_results": {"doubts": ["SiH3CH3*, with the layer, moves an atom of the slab by about 1.07 Å, so it doesn't simply lie on the face as that was cut.", "In rev-vdW-DF2 2 of 5 starts of SiH3CH3* didn't stay as they were. The lowest of those became SiH2CH3* + H*, 1.03 eV above the given state, which may be short-lived.", "CH3*, with the layer, moves an atom of the slab by about 1.16 Å, so it doesn't simply lie on the face as that was cut.", "SiH3*, with the layer, moves an atom of the slab by about 1.08 Å, so it doesn't simply lie on the face as that was cut.", "The top, with the layer, moves an atom of the slab by about 1.15 Å, so it doesn't simply lie on the face as that was cut."]}, "run_times": ["a search for a fragment's layers with the learned potential PET-MAD (197 atoms): 9,747 s on 16 vCPUs (AMD EPYC).", "anneals by molecular dynamics, and relaxations with a learned potential, and not DFT (147 atoms): 68 s on one shared H100.", "relaxations with a learned potential, and not DFT (147 atoms): 2 s on one shared H100.", "rev-vdW-DF2 relaxation of a slab in our DFT code, 5 runs (147 atoms): 166 to 349 s each on 16 vCPUs (AMD EPYC).", "rev-vdW-DF2 single point on a slab in our DFT code, with a search for lower electronic states, 3 runs (147 to 155 atoms): 52 to 713 s each on 16 vCPUs (AMD EPYC, Intel Xeon).", "a search for a fragment's poses with the learned potential PET-MAD (95 atoms): 298 s on 16 vCPUs (Intel Xeon).", "a search for a step's saddles with the learned potential PET-MAD, 3 runs (95 to 155 atoms): 929 to 5,050 s each on 16 vCPUs (Intel Xeon).", "a search for a fragment's poses among spectators with the learned potential PET-MAD (155 atoms): 2,859 s on 16 vCPUs (AMD EPYC).", "rev-vdW-DF2 search for a saddle and its ends in our DFT code, with the learned potential PET-MAD choosing the steps (155 atoms): 5,275 s on 16 vCPUs (Intel Xeon).", "r²SCAN+rVV10 single point on a slab in our DFT code, with a search for lower electronic states, 2 runs (147 to 155 atoms): 180 to 360 s each on 16 vCPUs (AMD EPYC).", "optB88-vdW single point on a slab in our DFT code, with a search for lower electronic states, 2 runs (147 to 155 atoms): 78 to 86 s each on 16 vCPUs (AMD EPYC, Intel Xeon).", "RPBE single point on a slab in our DFT code, with a search for lower electronic states, 2 runs (147 to 155 atoms): 53 to 70 s each on 16 vCPUs (AMD EPYC).", "rev-vdW-DF2 force constants of an adsorbate by finite differences in our DFT code, 2 runs (155 atoms): 860 to 1,000 s each on 16 vCPUs (Intel Xeon)."]}